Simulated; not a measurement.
{"formula": "CaAgAs", "space_group": "P6_3mc", "property": "refractive index and optical absorption", "method": {"name": "r²SCAN by independent particles, moved to HSE06's gap, without excitons, local fields, phonons or spin–orbit coupling", "program": "dft", "known_error": "In our tests on 54 crystals with direct gaps over 1.2 eV, it missed the refractive index measured below the gap by 3% on average, while Abbe numbers were about a quarter too high, and absorption near the edge was often only half the measured."}, "notes": ["The onsets share the error of HSE06's gap. In our tests on 80 compounds of Cu or Ag, HSE06 missed the measured gap by 0.35 eV on average, and was usually too narrow."], "caution": "Some of these results are doubtful; see the notes after them.", "structure": {"cell": {"a": 4.466, "c": 7.684}, "sites": [["Ca", "2a", 0, 0, 0], ["Ag", "2b", "1/3", "2/3", 0.232], ["As", "2b", "1/3", "2/3", 0.7798]], "relaxed_in": "r²SCAN", "starting_structure": "a calculated one from the Open Quantum Materials Database"}, "values": {"refractive_index_at_long_wavelengths": 3.6, "electronic_permittivity": 12.9, "refractive_index_at_589_nm": 4.15, "refractive_index_at_589_nm_by_polarisation": {"across c": 4.19, "along c": 4.11}, "birefringence_at_long_wavelengths": 0.5, "birefringence_at_589_nm": 0.081, "abbe_number": null, "onset_of_direct_absorption_at_1_per_μm_eV": 0.56, "onset_above_band_gap_eV": 0.04, "onset_of_direct_absorption_at_10_per_μm_eV": 2.01, "direct_absorption_at_589_nm_per_μm": 13, "efficiency_of_an_ideal_solar_cell_0.5_μm_thick_by_direct_absorption_percent": 14.8}, "ground_state": {"method": "r²SCAN", "program": "dft", "energy_above_hull_meV_per_atom": 41, "magnetic_order": "none"}, "notes_on_the_results": {"notes": ["Every transition is moved up by 0.22 eV, which makes the least direct gap 0.52 eV, as in HSE06. That is also its band gap.", "The transition across r²SCAN's least direct gap, at Γ, is allowed: its Kane energy 2|p|²/m is 6.10 eV, as a mean over polarisations (9.1 across c and 0.00 along c). That is summed over the 2 transitions within about 0.03 eV of the lowest.", "Some polarisation reaches 1 per μm at 0.54 eV, and at 1.70 eV all of them do, a spread of 1.16 eV. By axis, it is first reached at 0.54 eV across c and 1.70 eV along c.", "Up to 8 eV, the mean ε₂, smoothed by 0.1 eV, has a peak of 32 at 3.0 eV.", "Light of 589 nm lies above the direct gap, so the index there is the real part of a complex one, which we haven't tested and which can change fast with the wavelength. The mean index rises by 0.6437 from 656 to 486 nm, for an Abbe number of 4.9, which doesn't count, since the crystal absorbs at or near those wavelengths.", "Sunlight (AM1.5G) offers 66.3 mA/cm² above the band gap of 0.52 eV, of which a film 500 nm thick on a mirror, with no reflection at its front, absorbs 62.6. With only the radiative loss of a perfect absorber with that gap, a film's efficiency would be 14.8%.", "Spin–orbit coupling, which is left out, narrows the least direct gap by 0.06 eV, and may move the onsets by as much.", "The remaining notes are on the crystal's structure and ground state.", "The crystal lies 41 meV per atom above another structure of this formula, a measured one (COD 7209305) in space group P-62m.", "In r²SCAN, a gap as narrow as this crystal's is often half the real one, or less."]}, "run_times": {"this_property": ["HSE06 single point (6 atoms, 144 k-points): 13 s on 16 vCPUs (AMD EPYC).", "HSE06 single point with band energies (6 atoms, 144 k-points, bands at 3 k-points): 25 s on 16 vCPUs (AMD EPYC).", "r²SCAN single point with independent-particle optics (6 atoms, 320 k-points, 80 bands, k·p interpolation between the k-points): 34 s on 4 vCPUs (Intel Xeon).", "r²SCAN single point with independent-particle optics (6 atoms, 320 k-points, 1 k-point for the optics, 19 empty bands): 19 s on 4 vCPUs (Intel Xeon).", "Together these used 14 vCPU-minutes."]}}